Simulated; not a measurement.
{"formula": "Ba3Ho2WO9", "space_group": "P-3m1", "property": "relaxed structure and formation energy", "method": {"name": "r²SCAN", "program": "our DFT code", "known_error": "On compounds of trivalent lanthanides with 4f in the core in our tests, it missed measured volumes by 1.5% and five formation enthalpies by 0.1 eV per atom on average. Its competing phases and elements may have used any of our builds. Put on one zero, their energies agreed within 0.13 meV per atom in nine of ten, but about one magnetic run in fifty ended in another state."}, "notes": ["A learned potential took the relaxation's first steps, and DFT finished it. No distortion of lower symmetry was looked for, except any that an order of spins or orbitals brings, so the crystal may be unstable against one.", "The values with spin–orbit coupling rest on a further run, with no atom moved. All the others leave it out. In our tests on six compounds, our DFT code and VASP differed by 0.01 eV per atom on average in the coupling's effect on the formation energy.", "The hull is built from a list of measured and predicted phases of these elements, in the same method. Most of those were relaxed by a learned potential and then loosely by DFT, which in a few left the potential's cell as it was.", "A label such as Ba1 counts that element's sites, in the structure's order.", "The formation energy is relative to bcc Ba, hcp Ho (taken without spin, though weak 5d moments would lower that metal by about 20 meV per atom in r²SCAN with 4f frozen), bcc W and O₂ molecules.", "Our list of phases has no other structure of this formula, so none was compared.", "Ho is calculated as trivalent, with its 4f electrons held in the core, so their moment and levels are left out. Its PAW file is pslibrary's, regenerated with an added f projector that was set by agreement with VASP.", "Holding 4f in the core leaves false steps in formation energy from one lanthanide to the next. In our tests against measurement, and relative to La₂O₃, the sesquioxides in plain r²SCAN are bound too weakly by 0.4 eV for each Pr, 0.25 for Nd and 0.1 for Sm, and too strongly by up to 0.1 for Tb to Er and 0.2 for Tm. Gd's and Lu's, with 4f in the valence, are 0.15 and 0.2 too weak on that scale. The steps are smaller in alloys. The energy above the hull mostly cancels these steps. A frozen 4f shell overstates the lanthanides' contraction. In our r²SCAN tests against measured cells, insulators' volumes were typically 2% too large with Pr or Nd and 1 to 2% too small with Dy to Tm, against 0.5% too large with Y, La or Lu.", "The gap in r²SCAN is usually too narrow, but the 4f levels that are left out, above all Pr's and Tb's, can really lie inside a wide gap, and make the real one narrower still.", "Its values with spin–orbit coupling are our DFT code's without it, plus the changes that VASP finds in r²SCAN, since our DFT code can't add it with our PAW files that hold 4f electrons in the core."], "structure": {"cell": {"a": 6.02, "c": 7.353}, "sites": [["Ba", "1a", 0, 0, 0], ["Ba", "2d", "1/3", "2/3", 0.3146], ["Ho", "2d", "1/3", "2/3", 0.8294], ["W", "1b", 0, 0, 0.5], ["O", "3e", 0.5, 0, 0], ["O", "6i", 0.1517, 0.8483, 0.6499]], "relaxed_in": "r²SCAN", "before_relaxation": {"source": "a guess, made by putting other elements into another crystal's structure, and relaxing or resizing it with learned potentials", "space_group": "P-3m1", "cell": {"a": 6.032, "c": 7.375}, "sites": [["Ba", "1a", 0, 0, 0], ["Ba", "2d", "1/3", "2/3", 0.3134], ["Ho", "2d", "1/3", "2/3", 0.8314], ["W", "1b", 0, 0, 0.5], ["O", "3e", 0.5, 0, 0], ["O", "6i", 0.1523, 0.8477, 0.6509]]}}, "values": {"formation_energy_eV_per_atom": -3.298, "energy_above_hull_meV_per_atom": 0, "band_gap_eV": 2.93, "gap_is_direct": false, "least_direct_gap_eV": 3.0, "density_g_per_cm3": 7.7, "volume_Å3_per_atom": 15.38, "magnetic_order_without_4f_moments": "none", "formation_energy_with_spin_orbit_eV_per_atom": -3.284, "band_gap_with_spin_orbit_eV": 2.84, "least_direct_gap_with_spin_orbit_eV": 2.9, "dimensions_of_bonding": 3, "is_polar": false, "nearest_neighbours_Å": {"W–O": 1.93, "Ho–O": 2.14, "Ba–O": 2.89}, "neighbours": {"Ba1": "12 O (6 at 3.01 and 6 at 3.02 Å) [BaO₁₂ cuboctahedron]", "Ba2": "12 O (3 at 2.89, 6 at 3.03 and 3 at 3.11 Å) [BaO₁₂ cuboctahedron]", "Ho": "6 O (3 at 2.14 and 3 at 2.31 Å) [HoO₆ octahedron]", "W": "6 O at 1.93 Å [WO₆ octahedron]", "O1": "2 Ho at 2.14 Å (180° apart) and 4 Ba (2 at 2.89 and 2 at 3.01 Å)", "O2": "1 W at 1.93 Å, 1 Ho at 2.31 Å and 4 Ba (1 at 3.02, 2 at 3.03 and 1 at 3.11 Å)"}, "shortest_distances_of_other_pairs_Å": {"Ba–Ho": 3.57, "Ba–W": 3.68}, "lowest_mixture_of_other_formulas": [{"formula": "Ba3WO6", "space_group": "P1", "share_of_atoms": 0.667, "formation_energy_eV_per_atom": -2.94, "structure_is_by_analogy": true}, {"formula": "Ho2O3", "space_group": "Ia-3", "share_of_atoms": 0.333, "formation_energy_eV_per_atom": -3.946, "structure_is_from": "the Materials Project"}], "energy_above_that_mixture_meV_per_atom": -23}, "notes_on_the_results": {"notes": ["Through its 12 O, Ba1 shares faces with 6 Ba, 6 Ho and 2 W, and corners with 12 Ba. Through its 12 O, Ba2 shares faces with 6 Ba, 5 Ho and 3 W, and corners with 12 Ba. Through its 6 O, Ho shares faces with 8 Ba, and corners with 3 Ho (Ho–O–Ho 180°) and 3 W. Through its 6 O, W shares faces with 8 Ba, and corners with 6 Ho.", "The relaxed crystal is itself among the listed phases, one built by analogy with a form of Ba₃Lu₂MoO₉.", "No moments survive from a start with parallel spins.", "The band gap is indirect, from A to Γ. The least direct gap lies at Γ.", "In VASP's r²SCAN, the gap with spin–orbit coupling is 2.84 eV, against 2.93 eV without it."]}, "run_times": {"relaxation_and_ground_state": ["The learned potential PET-OMat, first guess at the structure, which DFT may not use (15 atoms): 8 s on 4 vCPUs (Intel Xeon).", "Our DFT code, r²SCAN single point, 2 runs (15 atoms): 14 s (36 k-points, spin-polarised) and 16 s (144 k-points) on 4 vCPUs (Intel Xeon).", "Our DFT code, r²SCAN relaxation (15 atoms, 36 k-points, 7 steps): 16 s on 4 vCPUs (Intel Xeon).", "Our DFT code, r²SCAN single point with band energies, 2 runs (15 atoms, 36 k-points): 8 s (bands at 8 k-points) and 14 s (bands at 38 k-points) on 4 vCPUs (Intel Xeon)."]}}